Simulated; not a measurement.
{"formula": "Y3MnO7", "space_group": "C222_1", "property": "magnetic ground state among collinear orders", "method": {"name": "r²SCAN+U (U = 1.7 eV on Mn)", "program": "dft", "known_error": "On oxides and halides with a U in our tests, it told rightly whether a magnet has a net moment or is an antiferromagnet in 158 of 184, missed measured ordered moments by 0.3 μB on average, and gave an order to 10 of 11 that really have none. Its competing phases and elements may have used one too. Put on one zero, their energies agreed within 0.13 meV per atom in nine of ten, but about one magnetic run in fifty ended in another state."}, "notes": ["The moments are spins alone, and a site's is that within a sphere whose radius is about 0.4 of its atom's shortest bond.", "A label such as O2 counts that element's sites, in the structure's order.", "In our tests on oxides, the gap in r²SCAN with a U missed measured ones by 0.5 eV on average, and was about as often too wide as too narrow."], "caution": "Some of these results are doubtful; see the notes after them.", "structure": {"cell": {"a": 7.492, "b": 10.093, "c": 7.325}, "sites": [["Y", "4a", 0.0325, 0, 0], ["Y", "8c", 0.2286, 0.2727, 0.7555], ["Mn", "4a", 0.488, 0, 0], ["O", "4b", 0, 0.1347, 0.25], ["O", "4b", 0, 0.5637, 0.25], ["O", "4b", 0, 0.8623, 0.25], ["O", "8c", 0.1897, 0.3884, 0.0324], ["O", "8c", 0.1991, 0.3751, 0.4752]], "relaxed_in": "r²SCAN+U (U = 1.7 eV on Mn)", "starting_structure": "a calculated one from the Alexandria database"}, "values": {"magnetic_order": "ferromagnetic", "kind_of_order_is_decided_in_this_method": false, "net_moment_μB_per_formula_unit": 4.0, "magnetisation_T": 0.34, "site_moments_μB": {"Mn": 2.61, "O2": -0.04, "O4": 0.41}, "list_of_orders": [{"order": "spins opposed in none of the Mn–Mn pairs at 3.67 Å and all at 6.28 Å", "energy_meV_per_magnetic_atom": -0.9}, {"order": "spins opposed in none of the Mn–Mn pairs at 3.67 Å and half at 6.28 Å", "energy_meV_per_magnetic_atom": 0.0}, {"order": "parallel spins", "energy_meV_per_magnetic_atom": 0}, {"order": "spins opposed in half of the Mn–Mn pairs at 3.67 Å and half at 6.28 Å", "energy_meV_per_magnetic_atom": 1.5}, {"order": "spins opposed in all of the Mn–Mn pairs at 3.67 Å and none at 6.28 Å", "energy_meV_per_magnetic_atom": 3.5}]}, "ground_state": {"method": "r²SCAN+U", "program": "dft", "energy_above_hull_meV_per_atom": 83}, "notes_on_the_results": {"notes": ["By their coarse meshes of k-points, the list's energies can be several meV off.", "The magnetic order is undecided, since the lowest states are too close to rank with confidence. One of them has opposed spins and no net moment, and the values are for another. The pairs that O bridges at over 140° are Mn–O–Mn at 3.67 Å (141°).", "No state is clearly lower than this one, of those found from 17 collinear starts. The list's distances and energies, per Mn, are from rougher runs with fewer k-points, on the structure relaxed from parallel spins. With the full k-points, and relaxed only where that promised a gain, the best other state lies 0.9 meV per Mn lower. That is so slight that parallel spins are shown by convention. The gap depends on the order: in r²SCAN+U and on the same k-points, another state, with opposed spins and no net moment, has a gap that is 0.22 eV wider. The list leaves out further states, from +2.3 up.", "The electrons with a U may settle in several states, and this is the lowest that a search found in this cell."]}}